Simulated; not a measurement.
{"formula": "YTaN2", "space_group": "R-3m", "property": "optical response and colour of a metal", "method": {"name": "r²SCAN", "program": "dft", "known_error": "In our tests on 21 metals, its reflectance near 633 nm missed the measured one by 4 percentage points in the median, but by 19 to 28 in copper, TiN and AuAl₂, and in an earlier test by 38 in VN."}, "notes": ["The spectrum is that of independent particles, without local fields or spin–orbit coupling. The free electrons' damping isn't calculated, but taken as 0.1 eV. The transitions between bands are smeared by 0.1 eV, and their lifetimes, which would smooth peaks and dips, are left out.", "A reflectance is a flat surface's at normal incidence, and the colour is that of its mirror reflection in daylight. They and ε are means over polarisations. The film is free-standing and has that mean ε, and the sunlight is AM1.5G. The sphere is far smaller than the wavelength, and a value for a range is a mean over photon energy.", "The lowest plasmon is taken as the first energy at which ε₁ rises through zero with an ε₂ under 2, or under 5 if that zero is sharp. The strongest peak of energy loss can lie far higher. Over 8 eV ε₁ often grazes zero, so the plasmon can be many eV wide, and another zero could have counted. Its energy hasn't been tested against measurement."], "caution": "The crystal's structure or ground state is in some doubt; see the notes after the results.", "structure": {"cell": {"a": 3.235, "c": 16.092}, "sites": [["Y", "3a", 0, 0, 0], ["Ta", "3b", 0, 0, 0.5], ["N", "6c", 0, 0, 0.2401]], "relaxed_in": "r²SCAN", "starting_structure": "a calculated one from the Alexandria database"}, "values": {"unscreened_plasma_energy_of_free_electrons_eV": 5.89, "least_unscreened_plasma_energy_over_polarisations_eV": 4.9, "polarisation_of_plasmon_and_onset": "across c", "lowest_plasmon_eV": 14.73, "interband_onset_eV": null, "reflectance_percent": {"450 nm": 63, "550 nm": 77, "633 nm": 80, "650 nm": 81}, "permittivity_at_633_nm": {"ε1": -15, "ε2": 8.0}, "interband_ε2": {"0.5 eV": 28, "0.75 eV": 22, "1 eV": 63, "1.25 eV": 35, "1.5 eV": 18, "2 eV": 7.0, "3 eV": 2.3, "5 eV": 2.2}, "plasmonic_quality_−ε1/ε2_at_633_nm": 1.9, "colour_CIELAB": {"L*": 90, "a*": -2, "b*": 11, "C*": 12}, "sunlight_absorbed_by_an_opaque_piece_percent": 25, "daylight_through_a_10_nm_film_percent": 47, "width_of_hyperbolic_range_eV": 0.1, "absorption_of_a_small_sphere_in_water_um2_per_um3": {"400 to 700 nm": 49, "700 to 1350 nm": 2.7}, "mean_interband_ε2_from_800_to_2500_nm": 35}, "ground_state": {"method": "r²SCAN", "program": "dft", "energy_above_hull_meV_per_atom": 110, "magnetic_order": "none"}, "notes_on_the_results": {"notes": ["The free electrons' plasma energy is 5.89 eV (6.3 across c and 4.9 along c). The plasmon is given for light polarised across c, where the crystal conducts best. That polarisation's ε₁ first rises through zero at 3.29 eV, but with an ε₂ of 2.3 that is too damped to count as a plasmon. With such a loss a zero counts only if its width is under a fifth of its energy, and this one's width is 0.87 eV. The lowest zero that is sharp, or has little loss, is the plasmon at 14.73 eV.", "Up to 8 eV, the mean ε₂ of the transitions between bands has local peaks of 63 at 1.0 eV and 3.0 at 4.2 eV. For light polarised across c, the ε₂ of the transitions between bands is already over 1 at 0.3 eV, the lowest energy that is looked at, so no onset is given. A clear window, in which it stays under 1 just above the plasmon, is looked for only where the plasmon lies under 5 eV.", "At 633 nm, depending on the polarisation, it reflects 82% across c and 78% along c, a contrast of 3 points by the unrounded values.", "Between 0.5 and 5 eV, a small sphere of it in water absorbs with its most prominent peak at 2.84 eV, where its cross-section for each volume is 112 μm² per μm³ and ε is −3.0 + 2.5i for the polarisation that absorbs most. The sphere's plasmon needs ε₁ near −3.5 and a small ε₂.", "From 0.71 eV to 0.81 eV the crystal is hyperbolic: ε₁ is negative for one polarisation and positive for another, and in both larger in size than ε₂. The loss matters least at 0.73 eV, where ε is −57 + 38i across c and 22 + 13i along c. Its lower end is set by the positive ε₁, and just beyond it ε is 11 + 12i along c. Its upper end is set by the negative ε₁, and just beyond it ε is −38 + 39i across c.", "The remaining notes are on the crystal's structure and ground state.", "Another structure of this formula, one built by analogy with a form of ScTaN₂, in space group P6_3/mmc, lies 86 meV per atom below the crystal."]}, "run_times": {"this_property": ["r²SCAN single point with independent-particle optics (4 atoms, 1,323 k-points, 46 bands, k·p interpolation between the k-points): 25 s on 4 vCPUs (AMD EPYC)."]}}